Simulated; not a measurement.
{"formula": "CdIn2Se4", "space_group": "P-42m", "property": "refractive index and optical absorption", "method": {"name": "r²SCAN+rVV10 by independent particles, moved to HSE06's gap, without excitons, local fields, phonons or spin–orbit coupling", "program": "dft", "known_error": "In our tests on 54 crystals with direct gaps over 1.2 eV, it missed the refractive index measured below the gap by 3% on average, while Abbe numbers were about a quarter too high, and absorption near the edge was often only half the measured."}, "notes": ["The onsets share the error of HSE06's gap. In our tests on 150 semiconductors to which it gave 1 to 4 eV, HSE06 missed the measured gap by 0.3 eV on average, and was up to about 1 eV too narrow in ionic ones.", "The remaining notes are on the crystal's structure and ground state.", "The gap in r²SCAN+rVV10 is typically 20 to 30% too narrow, by our tests."], "caution": "Some of these results are doubtful; see the notes after them.", "values": {"refractive_index_at_long_wavelengths": 2.57, "electronic_permittivity": 6.62, "refractive_index_at_589_nm": 2.88, "refractive_index_at_589_nm_by_polarisation": {"across c": 2.85, "along c": 2.92}, "birefringence_at_long_wavelengths": 0.023, "birefringence_at_589_nm": 0.068, "abbe_number": null, "onset_of_direct_absorption_at_1_per_μm_eV": 1.87, "onset_above_band_gap_eV": 0.04, "onset_of_direct_absorption_at_10_per_μm_eV": 3.03, "direct_absorption_at_589_nm_per_μm": 3.8, "efficiency_of_an_ideal_solar_cell_0.5_μm_thick_by_direct_absorption_percent": 24.9}, "structure": {"cell": {"a": 5.797, "c": 5.953}, "sites": [["Cd", "1a", 0, 0, 0], ["In", "2f", 0.5, 0, 0.5], ["Se", "4n", 0.2747, 0.2747, 0.2323]], "relaxed_in": "r²SCAN+rVV10", "starting_structure": "a calculated one from the Materials Project"}, "ground_state": {"method": "r²SCAN+rVV10", "program": "dft", "energy_above_hull_meV_per_atom": 0, "magnetic_order": "none"}, "notes_on_the_results": {"notes": ["Every transition is moved up by 0.46 eV, which makes the least direct gap 1.82 eV, as in HSE06. That is also its band gap.", "The transition across r²SCAN+rVV10's least direct gap, at Γ, is allowed: its Kane energy 2|p|²/m is 4.83 eV, as a mean over polarisations (7.2 across c and 0.00 along c). That is summed over the 2 transitions within about 0.03 eV of the lowest. Another strong transition lies only 0.08 eV higher, and isn't counted.", "The polarisations' onsets lie close together: their spread, from where one reaches 1 per μm to where all do, is 0.07 eV.", "Up to 9 eV, the mean ε₂, smoothed, has peaks of 10 at 5.9 eV and 7.8 at 7.5 eV.", "Light of 589 nm lies above the direct gap, so the index there is the real part of a complex one, which we haven't tested and which can change fast with the wavelength. The mean index rises by 0.0013 from 656 to 486 nm, for an Abbe number of 1432.8, which doesn't count, since the crystal absorbs at or near those wavelengths.", "Sunlight (AM1.5G) offers 19.0 mA/cm² above the band gap of 1.82 eV, of which a film 500 nm thick on a mirror, with no reflection at its front, absorbs 17.7. With only the radiative loss of a perfect absorber with that gap, a film's efficiency would be 24.9%.", "Spin–orbit coupling, which is left out, narrows the least direct gap by 0.13 eV, and may move the onsets by as much."]}, "run_times": {"this_property": ["HSE06 single point with band energies (7 atoms, 5×5×5 k-mesh, bands at 4 k-points): 40 s on 16 vCPUs (AMD EPYC).", "r²SCAN+rVV10 single point with independent-particle optics, 2 runs (7 atoms, 5×5×5 k-mesh): 19 s (1 k-point for the optics, 12 empty bands) and 3.0 min (36 empty bands) on 4 vCPUs (AMD EPYC).", "Together these used 24 vCPU-minutes."]}}